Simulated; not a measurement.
{"formula": "Ce(IO3)4", "space_group": "P4_2/n", "property": "electronic permittivity and Born charges", "method": {"name": "HSE06 perturbation theory, with the ions held, on the structure from r²SCAN+rVV10", "program": "dft", "known_error": "In our tests of HSE06 on 19 crystals without moments, the electronic permittivity was typically 2% from the measured one, and at worst 35% too low."}, "notes": ["The indices and the reflectance, at normal incidence, hold well below the gap and above the vibrations, and the polarisability is by Clausius and Mossotti's relation. A single permittivity is a mean over directions, and the single index and the reflectance follow from the mean electronic permittivity. The principal indices are listed lowest first, and the birefringence is their spread.", "Tensors have x along a and y in the plane of a and b, and a Born tensor is that of the atom at its site's listed position, with a row for each direction of the field. An element's sites are numbered in the structure's order.", "The structure's stability wasn't tested in HSE06.", "The values leave out spin–orbit coupling.", "The remaining notes are on the crystal's structure and ground state.", "The gap in r²SCAN+rVV10 is typically 20 to 30% too narrow, by our tests.", "With spin–orbit coupling a gap in r²SCAN+rVV10 is usually too narrow, so it needn't be nearer the real one than the gap without."], "caution": "The crystal's structure or ground state is in some doubt; see the notes after the results.", "values": {"electronic_permittivity": 4.21, "refractive_index": 2.05, "principal_refractive_indices": [2.008, 2.008, 2.137], "birefringence": 0.129, "reflectance_below_the_gap": 0.119, "electronic_polarisability_Å3_per_formula_unit": 31.4, "electronic_permittivity_tensor": [[4.03, 0, 0], [0, 4.03, 0], [0, 0, 4.57]], "born_charges_e": [{"site": "Ce", "mean": 6.42, "tensor": [[5.55, -1.05, 0], [1.05, 5.55, 0], [0, 0, 8.16]]}, {"site": "I", "mean": 4.11, "tensor": [[5.09, 0.03, -0.13], [-0.56, 2.97, -0.62], [-0.23, -0.3, 4.28]]}, {"site": "O1", "mean": -1.91, "tensor": [[-2.33, -0.06, -0.88], [0.18, -1.08, 0.25], [-1.28, -0.21, -2.32]]}, {"site": "O2", "mean": -2.09, "tensor": [[-2.44, -0.59, 1.05], [-0.24, -1.38, -0.26], [1.52, 0.23, -2.45]]}, {"site": "O3", "mean": -1.72, "tensor": [[-1.49, -0.53, 0.26], [-1.04, -2.11, 0.37], [0.26, 0.23, -1.55]]}]}, "structure": {"origin_choice": 2, "cell": {"a": 9.792, "c": 5.312}, "sites": [["Ce", "2a", 0.25, 0.25, 0.25], ["I", "8g", 0.0287, 0.7483, 0.2159], ["O", "8g", 0.055, 0.3357, 0.0486], ["O", "8g", 0.0926, 0.3255, 0.557], ["O", "8g", 0.1262, 0.8357, 0.7529]], "relaxed_in": "r²SCAN+rVV10", "starting_structure": "a measured one from the Crystallography Open Database"}, "ground_state": {"method": "r²SCAN+rVV10", "program": "dft", "energy_above_hull_meV_per_atom": 0, "magnetic_order": "none"}, "notes_on_the_results": {"notes": ["The remaining notes are on the crystal's structure and ground state.", "The ground state's band edges weren't searched for again with spin–orbit coupling, so its gap with that may be too wide."]}, "run_times": {"this_property": ["HSE06 single point (34 atoms, 8 k-points): 2.0 min on 16 vCPUs (Intel Xeon).", "HSE06 DFPT permittivity and Born charges with their ground state (34 atoms, 8 k-points): 9.3 min on 32 vCPUs (Intel Xeon).", "Together these used 5.5 vCPU-hours."]}}